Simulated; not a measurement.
{"title": "A matched pair for the selective deposition of HfO₂: Hf(NMe₂)₄, with AcOH as the inhibitor, on W(110) and on Al₂O₃", "precursor": "Hf(NMe₂)₄ [tetrakis(dimethylamido)hafnium]", "inhibitor": "AcOH [acetic acid]", "co-reactant": "H₂O [water]", "series": ["Selective deposition: Hf(NMe₂)₄ [tetrakis(dimethylamido)hafnium], after each inhibitor, on two surfaces. The first is bare W(110), and the second is amorphous Al₂O₃ with 7.2 OH per nm²", "Selective deposition: Hf(NMe₂)₄ [tetrakis(dimethylamido)hafnium], after AcOH [acetic acid], on two surfaces. The first is bare W(110), and the second is each member in turn"], "method": "Plane-wave PAW DFT, on periodic slabs. Learned potentials quenched any glass and proposed the poses and paths, and r²SCAN+rVV10 refined the lowest, so it gives the structures, bond lengths and charges. The other functionals' energies are single points on those structures, with hybrids only where the slab has a gap. A lower pose or path may exist, and only a few sorts of first reaction were searched. On a layer those were up to three sorts at what is left of the surface, and one attack on the inhibitor.", "known_errors": "Such calculations failed our test of whether they predict a measured selectivity. A kinetic rule, which we fixed beforehand, turned their energies into a call of growth on one surface, on the other, or with no selectivity. It was right for 22 of 50 published cases (44%), where always saying “no selectivity” is right for 25. Of the 25 selective cases it got 6 and had 3 backwards, and it called 9 of the other 25 selective. Where all the functionals agreed it was right for 19 of 38. On 24 further cases it got 11, as does that same guess. This tests the slabs, the energies and that rule together, and says nothing of any one energy's accuracy. The simpler comparisons of rates that are given here weren't tested themselves, and neither they nor the methods' agreement should be read as a forecast of whether or where a film grows. Each surface is one small, ideal patch, which is taken to stay as it is. A rate is that of the most reactive site that was found, however scarce, so a face with few such sites can seem as reactive as one with many. Steps, grain boundaries, dirt, later reactions, the precursor's decomposition in the gas and the growth of nuclei are left out, so a ratio of first steps' rates isn't a film's selectivity. This method's transition states missed our check against measurements: r²SCAN+rVV10 put 18 of 19, mostly of small molecules on silicon and metals, lower against the gas than experiments do, and was off by 0.38 eV on average (76% of their mean size, or 3.7 decades in a rate at 250 °C), and rev-vdW-DF2 by 0.30 eV (59%). A second check judged r²SCAN+rVV10's mean errors by pass marks that we fixed beforehand. Its measurements are mostly of small molecules, and its desorptions mostly of weakly bound ones, near 200 K. The 55 free-energy barriers to desorption from metals were 22% off, mostly too high, which passes, but is no better than guessing one value for all (rev-vdW-DF2 was 30% off, mostly too low, and misses). Without Au and Ag r²SCAN+rVV10's error is 32%, which would miss. The 31 on bare oxides and graphite were 18% off, which passes (rev-vdW-DF2 was 29% off, and misses). The 20 prefactors of desorption were 1.5 decades off, mostly too high, which only just passes, but is no better than guessing one value for all. The 16 free-energy barriers to a first reaction on metals were 26% off, mostly too low, which misses (rev-vdW-DF2 was 26% off, mostly too low, and misses). The 14 free-energy barriers to a layer's decomposition on metals were 51% off, mostly too high, which misses, and is no better than guessing one value for all (rev-vdW-DF2 was 50% off, and misses). The worst was four times too high, in a perfect layer that left its fragments no free site, and 3 more layers gave no value. The 10 chances that a precursor reacts at a collision were 4.2 decades off, too high in 8, which misses, and is no better than guessing one value for all (rev-vdW-DF2 was 4.0 decades off, too high in 8, and misses). About half of those references are our estimates from the dose that saturates a face, whereas the calculation is for its best site. The 12 chances that H₂ or CH₄ reacts at a collision with a metal were 1.6 decades off, too high in 12, which passes (rev-vdW-DF2 was 1.0 decades off, too high in 10, and passes). The 43 full layers' densities were 27% off, which misses. On metals the outcome was right for 42 of 43 molecules that react on heating, and 18 of 27 that leave whole, which misses. Another 5 of its slowest cases hadn't ended. No rate was checked for a precursor of Mo, Ru or Hf, on a native oxide, or for any precursor on a layer. The Al₂O₃ slab isn't in its lowest form. The values here count from the slab as it was prepared, unless they say otherwise.", "definitions": "Energies are electronic ones, in eV, with no zero-point term. A binding energy, a top and a reaction energy count from the surface and the molecule apart, and are negative where they lie lower. A reaction's top is its highest saddle, or what stands in for one, and its products may lie higher still. Its barrier is that top above the whole molecule's bound state, as it's given. No barrier was searched between that state and the gas or a path's start, so the desorption barrier is taken as the binding's size. A reaction's values are those of the site where its path was followed, and its product may lie lower at another. A table of the fastest reaction's rates takes each method's own fastest at each temperature. But on a layer each reaction's way in from the gas was followed too, and gives the top where it's the harder step. A layer's loss counts from the intact layer, with any co-reactant apart. It's that of one of the better-held molecules, so a weaker one may go sooner, and the last ones later. A method that has no value for it is given r²SCAN+rVV10's in the fates. Those and the uptakes are a freshly dosed layer's, before any co-reactant. A star marks what is bound to the surface, and ·H a molecule or ligand that has taken up a hydrogen.", "rates": {"about": "Rates are by transition-state theory, from each named method's energies on r²SCAN+rVV10's structures, with a value for each temperature. The spread is the range of the methods' logarithms. rev-vdW-DF2 and optB88-vdW are close kin, so their agreement shows little. Gases are ideal, with their translation, rigid rotation, symmetry number and spin. Calculated vibrations are r²SCAN+rVV10's harmonic ones, of the whole molecule and of the surface's light atoms that it engages. A small imaginary one counts as real, and any under 50 cm⁻¹ is raised to that. Estimated vibrations come from a rule of ours, which turns a gas's rigid motions into soft vibrations and is fitted to calculated ones, so their prefactors are only typical ones. On 919 calculated states, most of them outside that fit, it misses the free energy's thermal part by 12% on average (about 13-fold in a rate at 280 °C), and by far more with bulky ligands, so it's shifted to match a like calculated state where there is one. For a bulky precursor that is bonded or reacting on an insulator's layer, that shift instead comes from fits of ours to how tightly its structure is held, made on about 4,000 calculated states. With each face left out in turn, they miss those states' thermal part by 5% on average (about threefold in a rate at 250 °C). They're less sure in the most crowded states, and at a top that is no saddle. On a conductor's layer the same fits are used, and are less sure, since they were made on insulators. They're corrected there by half of their mean miss on the clean face, for that precursor or else for others. Every site is taken to cover 0.2 nm², to match the calculated one, to ignore its neighbours and to trap each molecule that strikes it while it's empty. Desorption follows from that by detailed balance. “At once” marks a constant over kT/h, about 10¹³ s⁻¹, where this theory fails and no spread is given. A reaction's rate is how fast an unreacted site is converted for good, if that were its only reaction. A product can fall back until its by-product leaves, or until a further step uses it up, which is assumed to take a second. Only the time that a site spends unreacted is counted, so a rate can exceed that step's. A layer's group that leaves as a molecule counts as lost only once it's in the gas. An H atom that splits off an arriving molecule on a metal is assumed not to return. The rate includes the wait for a molecule, so it can't exceed the collisions, and methods that all reach that limit may still differ on the barrier. Tunnelling, other conformers and a weakly bound molecule's free gliding are left out, so the spread isn't the whole error. These are single steps on an ideal face, and not rates of growth.", "celsius": [150, 250, 350], "pressures_Pa": {"precursor": 10, "inhibitor": 100, "co-reactant": 100}}, "surfaces": {"W(110)": {"is": "bare W(110)", "work_function_eV": {"r²SCAN+rVV10": 4.99}}, "Al₂O₃": {"is": "amorphous Al₂O₃ with 7.2 OH per nm²", "note": "This is one patch of 1.1 nm² of one glass, whose sites differ from each other and from other patches'.", "slab's_band_edges_from_the_vacuum_eV": {"r²SCAN+rVV10": {"highest_filled": -6.72, "lowest_empty": -2.14}, "HSE06-D3(BJ)": {"highest_filled": -7.6, "lowest_empty": -1.92}}}}, "precursor_on_the_clean_surfaces": {"W(110)": {"whole_molecule": {"held_by": "3 bonds between its Hf and the face's W and 3 bonds between its N and the face's W", "shortest_distances_Å": {"its Hf to the face's W": 2.97, "its N to the face's W": 2.3}, "its_most_stretched_bond": "Hf–N, by 7%", "bader_charge_of_the_bound_molecule_e": -0.37, "binding_energy_eV": {"r²SCAN+rVV10": -4.02, "rev-vdW-DF2": -3.41, "optB88-vdW": -3.36, "spread": "0.66 eV (16%)"}, "vibrations": "calculated", "desorption": {"log10_prefactor_per_second_at_250_C": 23.8, "log10_rate_constant_per_second": {"r²SCAN+rVV10": [-23.7, -14.6, -8.5], "rev-vdW-DF2": [-16.6, -8.8, -3.6], "optB88-vdW": [-15.9, -8.3, -3.2], "spread": [7.8, 6.3]}}}, "fastest_reaction_by_r²SCAN+rVV10_at_250_C": {"equation": "Hf(NMe₂)₄ → C₈H₂₃HfN₄* + H*, by C–H scission", "sort": "scission of one of its C–H bonds", "lengths_at_its_top_Å": {"C–H, parting": 1.48}, "bader_charge_of_the_gas's_atoms_at_its_end_e": -1.24, "barrier_eV": {"r²SCAN+rVV10": 0.4, "rev-vdW-DF2": 0.37, "optB88-vdW": 0.44, "spread": "0.07 eV (18%)"}, "top_eV": {"r²SCAN+rVV10": -3.62, "rev-vdW-DF2": -3.04, "optB88-vdW": -2.92, "spread": "0.70 eV (19%)"}, "reaction_energy_eV": {"r²SCAN+rVV10": -4.89, "rev-vdW-DF2": -4.13, "optB88-vdW": -3.96, "spread": "0.93 eV (19%)"}, "vibrations": "calculated", "log10_prefactor_per_second_at_250_C": 13.2}, "log10_rate_of_the_fastest_reaction_per_site_per_second": {"r²SCAN+rVV10": [4.1, 4.1, 4.0], "rev-vdW-DF2": [4.1, 4.1, 4.0], "optB88-vdW": [4.1, 4.1, 4.0], "spread": [0.0, 0.0, 0.0]}, "other_reactions": [{"equation": "Hf(NMe₂)₄ → Hf(NMe₂)₃* + NMe₂*", "doubts": ["Some of these results are doubtful; see the notes after them."], "r²SCAN+rVV10": {"reaction_energy_eV": -4.24}, "notes_on_the_results": {"doubts": ["At 250 °C its product mostly falls back.", "One of its bonds parts where no saddle was located, so its saddle is that of another stage."]}}]}, "Al₂O₃": "It isn't given here."}, "inhibitor_on_the_clean_surfaces": {"W(110)": {"doubts": ["Some of these results are doubtful; see the notes after them."], "whole_molecule": {"held_by": "1 bond between its C and the face's W and 3 bonds between its O and the face's W", "shortest_distances_Å": {"its C to the face's W": 2.2, "its O to the face's W": 2.11}, "its_most_stretched_bond": "C–O, by 21%", "bader_charge_of_the_bound_molecule_e": -1.06, "binding_energy_eV": {"r²SCAN+rVV10": -2.12, "rev-vdW-DF2": -1.82, "optB88-vdW": -1.83, "spread": "0.30 eV (14%)"}, "vibrations": "calculated", "desorption": {"log10_prefactor_per_second_at_250_C": 18.9, "log10_rate_constant_per_second": {"r²SCAN+rVV10": [-5.9, -1.2, 2.0], "rev-vdW-DF2": [-2.4, 1.7, 4.5], "optB88-vdW": [-2.5, 1.6, 4.4], "spread": [3.5, 2.9, 2.5]}}}, "fastest_reaction_by_r²SCAN+rVV10_at_250_C": {"equation": "AcOH → OAc* + H*, by O–H scission", "sort": "scission of its O–H bond", "lengths_at_its_top_Å": {"O–H, parting": 1.28}, "bader_charge_of_the_gas's_atoms_at_its_end_e": -1.18, "reaction_energy_eV": {"r²SCAN+rVV10": -3.07, "rev-vdW-DF2": -2.72, "optB88-vdW": -2.76, "spread": "0.35 eV (11%)"}, "vibrations": "calculated and estimated", "log10_prefactor_per_second_at_250_C": 15.1}, "other_reactions": [{"equation": "AcOH → C₂H₃O₂* + H*, by C–H scission", "doubts": ["Some of these results are doubtful; see the notes after them."], "r²SCAN+rVV10": {"reaction_energy_eV": -2.24}, "notes_on_the_results": {"doubts": ["Its reaction energy is that of a lower form of the product, to which no way was calculated."]}}], "notes_on_the_results": {"doubts": ["The bound molecule has a bond far longer than in the gas (C–O, by 21%), so it's only loosely called whole."]}}, "Al₂O₃": {"cell": "1.11 nm², 111 atoms before the gas, 1×1 k-points and 540 eV", "doubts": ["Some of these results are doubtful; see the notes after them."], "whole_molecule": {"held_by": "1 bond between its O and the face's Al and 1 hydrogen bond between its H and the face's O", "shortest_distances_Å": {"its O to the face's Al": 1.88, "its H to the face's O": 1.4}, "its_most_stretched_bond": "O–H, by 12%", "bader_charge_of_the_bound_molecule_e": -0.08, "binding_energy_eV": {"r²SCAN+rVV10": -1.5, "rev-vdW-DF2": -1.32, "optB88-vdW": -1.42, "HSE06-D3(BJ)": -1.42, "ωB97M-V": -1.42, "spread": "0.18 eV (12%)"}, "vibrations": "calculated", "desorption": {"log10_prefactor_per_second_at_250_C": 18.4, "log10_rate_constant_per_second": {"r²SCAN+rVV10": [1.2, 4.5, 6.7], "rev-vdW-DF2": [3.3, 6.2, 8.1], "optB88-vdW": [2.2, 7.4], "HSE06-D3(BJ)": [2.2, 7.4], "ωB97M-V": [2.2, 7.4]}}}, "fastest_reaction_by_r²SCAN+rVV10_at_250_C": {"equation": "OH* + AcOH → OAc* + H₂O", "sort": "condensation of its O–H with the face's O–H group", "lengths_at_its_top_Å": {"O–H, parting": 1.03, "H–O, forming": 1.53, "Al–O, forming": 2.64}, "reaction_energy_with_the_by_product_in_the_gas_eV": {"r²SCAN+rVV10": -0.63, "rev-vdW-DF2": -0.54, "optB88-vdW": -0.62, "HSE06-D3(BJ)": -0.71, "ωB97M-V": -0.67, "spread": "0.17 eV (27%)"}, "the_same_with_the_product_settled_to_a_lower_form_which_the_rates_do_not_use_eV": {"r²SCAN+rVV10": -0.81, "rev-vdW-DF2": -0.67, "optB88-vdW": -0.75, "HSE06-D3(BJ)": -0.77, "ωB97M-V": -0.9, "spread": "0.23 eV (28%)"}, "desorption_barrier_of_the_by_product_eV": {"r²SCAN+rVV10": 0.39, "rev-vdW-DF2": 0.35, "optB88-vdW": 0.35, "HSE06-D3(BJ)": 0.23, "ωB97M-V": 0.24, "spread": "0.16 eV (41%)"}, "vibrations": "calculated and estimated", "log10_prefactor_per_second_at_250_C": 13.4}, "other_reactions": [{"equation": "AcOH → OAc* + H*, by O–H scission", "doubts": ["Some of these results are doubtful; see the notes after them."], "r²SCAN+rVV10": {"reaction_energy_eV": -1.46}, "notes_on_the_results": {"doubts": ["At 250 °C its product mostly falls back.", "Its top is a saddle that a separate search of ours found, and wasn't converged again here.", "Its reaction energy is that of a lower form of the product, to which no way was calculated."]}}], "notes_on_the_results": {"doubts": ["One of the face's protons moved to, or well towards, another atom under the bound molecule. The binding includes that, and no barrier to it was searched for."]}}}, "inhibitor_layers": {"W(110)": {"molecules_in_the_cell": 11, "molecules_per_nm2": 7.4, "height_Å": 4.7, "bonds_to_the_face": {"O–W": {"for_each_molecule": 1.9, "mean_Å": 2.08}}, "share_of_the_face_hidden_from_above": 0.98, "widest_opening_from_above_Å": 0.5, "widest_opening_with_one_missing_Å": 0.9, "energy_of_adding_the_first_eV": {"r²SCAN+rVV10": -2.27, "rev-vdW-DF2": -2.1, "optB88-vdW": -2.2, "spread": "0.17 eV (7%)"}, "loss_by_heat": {"equation": "C₂H₃O₂* → C₂H₃O* + O*", "doubts": ["An acid's layer on a metal may also decompose by C–H scission, which wasn't searched, and so may go far sooner than this.", "Some of these results are doubtful; see the notes after them."], "top_eV": {"r²SCAN+rVV10": 2.2, "rev-vdW-DF2": 2.13, "optB88-vdW": 2.17, "spread": "0.07 eV (3%)"}, "reaction_energy_eV": {"r²SCAN+rVV10": 2.0, "rev-vdW-DF2": 1.94, "optB88-vdW": 1.96, "spread": "0.06 eV (3%)"}, "vibrations": "calculated and estimated", "notes_on_the_results": {"doubts": ["By r²SCAN+rVV10 at 250 °C its product mostly falls back, so its rate of crossing is an upper limit on its decomposing by this path.", "In C₂H₃O₂* → C₂H₃O* + O* nothing was followed to the gas. Its products lie where the path ended, which may be far above their lowest places. So the molecule may decompose nearly as fast as it crosses that top.", "The layer is crowded, in that its weakest molecule gains 1.5 eV less than a lone one in r²SCAN+rVV10. Any one molecule's loss can relieve that, so a fast loss may only thin the layer."]}}, "loss_by_H₂O": {"equation": "C₂H₃O₂* + H₂O → AcOH + OH*", "doubts": ["Some of these results are doubtful; see the notes after them."], "top_eV": {"r²SCAN+rVV10": 1.99, "rev-vdW-DF2": 2.13, "optB88-vdW": 2.13, "spread": "0.14 eV (7%)"}, "reaction_energy_with_the_by_product_in_the_gas_eV": {"r²SCAN+rVV10": 1.15, "optB88-vdW": 1.14}, "the_same_with_the_product_settled_to_a_lower_form_which_the_rates_do_not_use_eV": {"r²SCAN+rVV10": 0.74, "rev-vdW-DF2": 0.55, "optB88-vdW": 0.64, "spread": "0.19 eV (26%)"}, "vibrations": "calculated", "log10_rate_per_molecule_per_second": {"r²SCAN+rVV10": [-23.5, -18.8, -15.6], "rev-vdW-DF2": [-25.2, -20.2, -16.8], "optB88-vdW": [-25.2, -20.1, -16.7], "spread": [1.7, 1.4, 1.2]}, "notes_on_the_results": {"doubts": ["Its saddle is DFT's version of a proposed path's top, and wasn't joined to the reactants and the product, so a higher one may lie on the way.", "The layer is crowded, in that its weakest molecule gains 1.5 eV less than a lone one in r²SCAN+rVV10. Any one molecule's loss can relieve that, so a fast loss may only thin the layer."]}}}, "Al₂O₃": {"form": "a layer of C₂H₃O₂ from AcOH, held by O–Al bonds, in place of some of the face's OH (AcOH + OH* → C₂H₃O₂* + H₂O)", "height_Å": 2.7, "bonds_to_the_face": {"O–Al": {"for_each_molecule": 1.7, "mean_Å": 1.9}}, "hydrogen_bonds": {"the face's O–H to its O": {"for_each_molecule": 0.3, "mean_Å": 1.66}}, "share_of_the_face_hidden_from_above": 0.86, "widest_opening_from_above_Å": 1.9, "widest_opening_with_one_missing_Å": 3.0, "face's_protons_left_in_the_cell": {"O–H": 2}, "energy_of_adding_the_first_eV": {"r²SCAN+rVV10": -0.81, "rev-vdW-DF2": -0.65, "optB88-vdW": -0.74, "HSE06-D3(BJ)": -0.77, "ωB97M-V": -0.88, "spread": "0.23 eV (28%)"}, "loss_by_heat": {"equation": "C₂H₃O₂* + H* → AcOH", "doubts": ["Some of these results are doubtful; see the notes after them."], "top_eV": {"r²SCAN+rVV10": 1.75, "rev-vdW-DF2": 1.62, "optB88-vdW": 1.64, "HSE06-D3(BJ)": 1.77, "ωB97M-V": 1.78, "spread": "0.16 eV (9%)"}, "reaction_energy_with_the_by_product_in_the_gas_eV": {"r²SCAN+rVV10": 1.82, "rev-vdW-DF2": 1.57, "optB88-vdW": 1.78, "HSE06-D3(BJ)": 1.63, "ωB97M-V": 1.86, "spread": "0.29 eV (16%)"}, "vibrations": "calculated and estimated", "notes_on_the_results": {"doubts": ["Its top has no imaginary vibration among the atoms that were moved, so it's very flat, or needs more of the face to move.", "Bonds other than its own changed too, and the energies include that.", "The step C₂H₃O₂* + H* → AcOH uses up a cell's 2 remaining acidic H, so by itself it can take at most 2 of its 6 molecules, and only thins the layer.", "The layer is crowded, in that its weakest molecule gains 1.1 eV less than a lone one in r²SCAN+rVV10. Any one molecule's loss can relieve that, so a fast loss may only thin the layer."]}}, "loss_by_H₂O": {"equation": "C₂H₃O₂* + H₂O → AcOH + OH*", "doubts": ["Where a top has no imaginary vibration, its softest one is taken as the reaction's.", "Some of these results are doubtful; see the notes after them."], "top_eV": {"r²SCAN+rVV10": 0.26, "rev-vdW-DF2": 0.44, "optB88-vdW": 0.39, "HSE06-D3(BJ)": 0.42, "ωB97M-V": 0.31, "spread": "0.18 eV (69%)"}, "reaction_energy_with_the_by_product_in_the_gas_eV": {"r²SCAN+rVV10": 0.37, "rev-vdW-DF2": 0.3, "optB88-vdW": 0.41, "HSE06-D3(BJ)": 0.38, "ωB97M-V": 0.43, "spread": "0.13 eV (35%)"}, "vibrations": "calculated", "log10_rate_per_molecule_per_second": {"r²SCAN+rVV10": [-3.2, -2.4, -1.9], "rev-vdW-DF2": [-4.2, -3.3], "optB88-vdW": [-4.7, -3.6, -2.9], "HSE06-D3(BJ)": [-5.1, -4.0, -3.2], "ωB97M-V": [-3.8, -2.9, -2.3]}, "notes_on_the_results": {"doubts": ["A stretch of its way has no located saddle, and a higher one may lie there.", "Its top has no imaginary vibration among the atoms that were moved, so it's very flat, or needs more of the face to move.", "The layer is crowded, in that its weakest molecule gains 1.1 eV less than a lone one in r²SCAN+rVV10. Any one molecule's loss can relieve that, so a fast loss may only thin the layer."]}}, "notes_on_the_results": {"doubts": ["At 200 °C, with the inhibitor at 100 Pa and what it gives off at 0.1 Pa, this layer's free energy is up to 0.5 eV a cell above that of a layer of 4 molecules, by r²SCAN+rVV10 and a lone molecule's thermal terms. So it would fill only with more of the inhibitor, or less of that gas."]}}}, "precursor_on_a_full_layer": {"W(110)": {"cell": "1.48 nm², with 161 atoms in the slab and its layer, 2×2 k-points and a cutoff of 540 eV", "whole_molecule": {"held_by": "no bond or hydrogen bond, going by distances", "shortest_distances_Å": {"its H to an inhibitor's O": 2.4}, "height_of_its_Hf_above_the_undisturbed_layer's_highest_heavy_atom_Å": 4.4, "bader_charge_of_the_bound_molecule_e": 0.0, "binding_energy_eV": {"r²SCAN+rVV10": -0.6, "rev-vdW-DF2": -0.51, "optB88-vdW": -0.77, "spread": "0.26 eV (43%)"}, "vibrations": "estimated", "desorption": {"log10_rate_constant_per_second": {"r²SCAN+rVV10": ["at once", "at once", "at once"], "rev-vdW-DF2": ["at once", "at once", "at once"], "optB88-vdW": [11.2, 12.7, "at once"]}}}, "fastest_reaction_by_r²SCAN+rVV10_at_250_C": {"equation": "Hf(NMe₂)₄ → C₈H₂₃HfN₄* + H*, by C–H scission", "doubts": ["Some of these results are doubtful; see the notes after them."], "sort": "scission of one of its C–H bonds", "lengths_at_its_top_Å": {"C–H, parting": 1.61}, "barrier_eV": {"r²SCAN+rVV10": 2.64, "rev-vdW-DF2": 2.95, "optB88-vdW": 2.86, "spread": "0.31 eV (12%)"}, "top_eV": {"r²SCAN+rVV10": 2.03, "rev-vdW-DF2": 2.45, "optB88-vdW": 2.09, "spread": "0.42 eV (21%)"}, "reaction_energy_eV": {"r²SCAN+rVV10": 0.89, "rev-vdW-DF2": 1.27, "optB88-vdW": 0.88, "spread": "0.39 eV (44%)"}, "vibrations": "estimated", "log10_prefactor_per_second_at_250_C": 9.1, "notes_on_the_results": {"doubts": ["The search moved inhibitors by up to 2.5 Å across the face, and the energies include that. No barrier to those moves was calculated, so the layer may block more than this shows."]}}, "log10_rate_of_the_fastest_reaction_per_site_per_second": {"r²SCAN+rVV10": [-29.0, -24.7, -21.7], "rev-vdW-DF2": [-34.0, -28.7, -25.0], "optB88-vdW": [-29.7, -25.3, -22.2], "spread": [5.0, 4.0, 3.3]}}, "Al₂O₃": {"cell": "1.11 nm², with 141 atoms in the slab and its layer, 1×1 k-points and a cutoff of 540 eV", "not_searched": ["The products of an attack at the O that anchors the inhibitor, with a ligand going to the face's Al didn't keep their bonds as DFT relaxed them."], "whole_molecule": {"held_by": "bonding of its Hf to an inhibitor's O", "shortest_distances_Å": {"its Hf to an inhibitor's O": 2.37}, "height_of_its_Hf_above_the_undisturbed_layer's_highest_heavy_atom_Å": 1.6, "bader_charge_of_the_bound_molecule_e": 0.02, "binding_energy_eV": {"r²SCAN+rVV10": -1.01, "rev-vdW-DF2": -0.82, "optB88-vdW": -1.24, "HSE06-D3(BJ)": -0.92, "ωB97M-V": -1.14, "spread": "0.42 eV (42%)"}, "vibrations": "estimated", "desorption": {"log10_prefactor_per_second_at_250_C": 20.8, "log10_rate_constant_per_second": {"r²SCAN+rVV10": [9.9, 12.0, "at once"], "rev-vdW-DF2": [12.1, "at once", "at once"], "optB88-vdW": [7.2, 9.8, 11.5], "HSE06-D3(BJ)": [10.9, 12.9, "at once"], "ωB97M-V": [8.3, 10.7, 12.3], "spread": [4.9, null, null]}}}, "fastest_reaction_by_r²SCAN+rVV10_at_250_C": {"equation": "O–H* + Hf(NMe₂)₄ → O–Hf(NMe₂)₃* + HNMe₂", "doubts": ["Some of these results are doubtful; see the notes after them."], "sort": "exchange of its NMe₂ with the face's O–H", "lengths_at_its_top_Å": {"O–H, parting": 1.29, "H–N, forming": 1.26, "Hf–O, forming": 3.62}, "barrier_eV": {"r²SCAN+rVV10": 2.09, "rev-vdW-DF2": 2.12, "optB88-vdW": 2.12, "HSE06-D3(BJ)": 2.22, "ωB97M-V": 2.19, "spread": "0.13 eV (6%)"}, "top_eV": {"r²SCAN+rVV10": 1.08, "rev-vdW-DF2": 1.3, "optB88-vdW": 0.88, "HSE06-D3(BJ)": 1.31, "ωB97M-V": 1.06, "spread": "0.43 eV (40%)"}, "reaction_energy_with_the_by_product_in_the_gas_eV": {"r²SCAN+rVV10": 0.68, "rev-vdW-DF2": 0.89, "optB88-vdW": 0.56, "HSE06-D3(BJ)": 0.82, "ωB97M-V": 0.59, "spread": "0.33 eV (49%)"}, "desorption_barrier_of_the_by_product_eV": {"r²SCAN+rVV10": 0.29, "rev-vdW-DF2": 0.11, "optB88-vdW": 0.26, "HSE06-D3(BJ)": 0.09, "ωB97M-V": 0.44, "spread": "0.35 eV (121%)"}, "vibrations": "estimated", "log10_prefactor_per_second_at_250_C": 11.6, "notes_on_the_results": {"doubts": ["The search met a form of the layer that lies 0.28 eV below the one that it was given, and its energies count from that.", "The search moved inhibitors by up to 2.7 Å across the face, and the energies include that. No barrier to those moves was calculated, so the layer may block more than this shows.", "The search drew one of the face's own O atoms 2.0 Å up in the products, and the energies include that. No barrier to that was calculated.", "Other bonds changed too, or an inhibitor was pushed up, and the energies include that."]}}, "log10_rate_of_the_fastest_reaction_per_site_per_second": {"r²SCAN+rVV10": [-18.6, -16.1, -14.3], "rev-vdW-DF2": [-21.2, -18.2, -16.1], "optB88-vdW": [-16.2, -14.1, -12.7], "HSE06-D3(BJ)": [-21.3, -18.2, -16.1], "ωB97M-V": [-18.3, -15.8, -14.1], "spread": [5.1, 4.1, 3.4]}, "notes_on_the_results": {"doubts": ["The search met a form of the layer that lies 0.34 eV below the one that it was given, and its energies count from that."]}}}, "precursor_on_a_layer_with_one_molecule_missing": {"W(110)": {"cell": "1.48 nm², with 154 atoms in the slab and its layer, 2×2 k-points and a cutoff of 540 eV", "whole_molecule": {"held_by": "no bond or hydrogen bond, going by distances", "shortest_distances_Å": {"its H to an inhibitor's H": 2.16}, "height_of_its_Hf_above_the_undisturbed_layer's_highest_heavy_atom_Å": 4.2, "bader_charge_of_the_bound_molecule_e": 0.01, "binding_energy_eV": {"r²SCAN+rVV10": -0.54, "rev-vdW-DF2": -0.44, "optB88-vdW": -0.7, "spread": "0.26 eV (48%)"}, "vibrations": "estimated", "desorption": {"log10_rate_constant_per_second": {"r²SCAN+rVV10": ["at once", "at once", "at once"], "rev-vdW-DF2": ["at once", "at once", "at once"], "optB88-vdW": [12.0, "at once", "at once"]}}}, "fastest_reaction_by_r²SCAN+rVV10_at_250_C": {"equation": "Hf(NMe₂)₄ → C₈H₂₃HfN₄* + H*, by C–H scission", "doubts": ["Some of these results are doubtful; see the notes after them."], "sort": "scission of one of its C–H bonds", "lengths_at_its_top_Å": {"C–H, parting": 1.98}, "barrier_eV": {"r²SCAN+rVV10": 2.2, "rev-vdW-DF2": 2.34, "optB88-vdW": 2.26, "spread": "0.14 eV (6%)"}, "vibrations": "estimated", "log10_prefactor_per_second_at_250_C": 10.9, "notes_on_the_results": {"doubts": ["By r²SCAN+rVV10 at 250 °C its H could return within a second, so its rate holds only if that H is carried off.", "Its product has a HfC₈H₂₃N₄ with no bond to the face or the layer. Whether that would stay wasn't calculated."]}}, "log10_rate_of_the_fastest_reaction_per_site_per_second": {"r²SCAN+rVV10": [-22.9, -19.4, -17.0], "rev-vdW-DF2": [-25.7, -21.7, -18.9], "optB88-vdW": [-21.7, -18.4, -16.1], "spread": [4.0, 3.3, 2.8]}}, "Al₂O₃": {"cell": "1.11 nm², with 136 atoms in the slab and its layer, 1×1 k-points and a cutoff of 540 eV", "whole_molecule": {"held_by": "bonding of its Hf to an inhibitor's O", "shortest_distances_Å": {"its Hf to an inhibitor's O": 2.37}, "height_of_its_Hf_above_the_undisturbed_layer's_highest_heavy_atom_Å": 1.6, "bader_charge_of_the_bound_molecule_e": 0.05, "binding_energy_eV": {"r²SCAN+rVV10": -1.06, "rev-vdW-DF2": -0.88, "optB88-vdW": -1.21, "HSE06-D3(BJ)": -1.01, "ωB97M-V": -1.1, "spread": "0.33 eV (31%)"}, "vibrations": "estimated", "desorption": {"log10_prefactor_per_second_at_250_C": 21.1, "log10_rate_constant_per_second": {"r²SCAN+rVV10": [9.6, 11.8, "at once"], "rev-vdW-DF2": [11.7, "at once", "at once"], "optB88-vdW": [7.9, 10.4, 12.1], "HSE06-D3(BJ)": [10.2, 12.3, "at once"], "ωB97M-V": [9.1, 11.4, 13.0], "spread": [3.8, null, null]}}}, "fastest_reaction_by_r²SCAN+rVV10_at_250_C": {"equation": "[C₂H₃O₂]* + Hf(NMe₂)₄ → NMe₂* + [C₂H₃O₂]Hf(NMe₂)₃*, where the inhibitor's group is in square brackets", "doubts": ["Some of these results are doubtful; see the notes after them."], "sort": "an attack at the O that anchors the inhibitor, with a ligand going to the face's Al", "lengths_at_its_top_Å": {"Hf–N, parting": 2.25, "Hf–O, forming": 3.52, "N–Al, forming": 2.61}, "barrier_eV": {"r²SCAN+rVV10": 1.74, "rev-vdW-DF2": 1.81, "optB88-vdW": 1.66, "HSE06-D3(BJ)": 1.85, "ωB97M-V": 1.55, "spread": "0.30 eV (17%)"}, "vibrations": "calculated and estimated", "log10_prefactor_per_second_at_250_C": 11.3, "notes_on_the_results": {"doubts": ["The search met a form of the layer that lies 0.39 eV below the one that it was given, and its energies count from that.", "The search took the layer to a still lower form. Relaxed alone in r²SCAN+rVV10, it lies 0.07 eV lower for the products on the surface, and that energy counts from it. No barrier to the layer's change was calculated.", "Other bonds changed too, or an inhibitor was pushed up, and the energies include that."]}}, "log10_rate_of_the_fastest_reaction_per_site_per_second": {"r²SCAN+rVV10": [-15.3, -13.5, -12.8], "rev-vdW-DF2": [-18.3, -16.0, -14.7], "optB88-vdW": [-12.6, -11.4, -11.0], "HSE06-D3(BJ)": [-17.3, -15.1, -14.3], "ωB97M-V": [-12.7, -11.4, -11.0], "spread": [5.7, 3.7]}, "notes_on_the_results": {"doubts": ["The search met a form of the layer that lies 0.39 eV below the one that it was given, and its energies count from that."]}}}, "comparison": {"about": "These are calculated steps on ideal slabs, and no forecast of whether or where a film grows, even where the methods agree. A rule that we built on such steps called 22 of 50 published cases of selective deposition rightly (44%), where always saying “no selectivity” gets 25. What follows comes from the same states as the rates above. The precursor's uptake is how often an empty site gains it for at least a second. Where the bound molecule stays that long, every collision is assumed to count, less any that a calculated saddle before that state turns back. Otherwise it's the collisions times the chance of its likeliest reaction that leaves its central atom there. It has a range where a product can fall back or carry that atom off, or where the whole molecule, if it ignored its neighbours, would fill most sites but leaves within a second, as the further step that uses that state up takes a second or no time. Where r²SCAN+rVV10 has a by-product leave within that second, its calculated exit is the further step, and gives no range. By our own criterion the inhibitor stays where a lone molecule takes the layer's form within 100 s at 100 Pa, and then can't return to the gas within a second. A form that loses an H to a metal, or an acidic one to a bare metallic nitride's N or a metal's adsorbed O (whose hop to the metal is assumed), stays instead unless it's over 0.2 eV uphill in free energy, with that H adsorbed or gone as H₂ at 0.1 Pa, and always where we lack the H's energy. The layer is then taken to be complete, unless heat removes one of its molecules, or takes one over the top of a scission on a metal (other than a β hydrogen's), within a second, which may only thin it, and the precursor then has no rate. Nor has it where a form that wouldn't last crosses such a top, or loses one of two fragments other than H, sooner than it returns to the gas. Otherwise, where no form stays the surface is taken to be clean, though a few molecules may still break there, and where only another form does, whose layer wasn't calculated, the precursor has no rate. A layer is full by our own cut-off on what a further molecule gains, and a missing molecule's site is as it was before the inhibitor came. Further bonds, cross-links and reactions of a molecule's leftover ligands are left out, and only a few sorts of loss were searched. A form that has given off a by-product is assumed not to return, though on a hydroxylated oxide it might, by taking a neighbouring OH's proton.", "the_inhibitor's_fate": {"W(110)": {"note": "These leave out a possible way of decomposing, which wasn't searched.", "r²SCAN+rVV10": ["stays", "stays", "stays"], "rev-vdW-DF2": ["stays", "stays", "stays but may not fill its layer"], "optB88-vdW": ["stays", "stays", "stays"]}, "Al₂O₃": {"rev-vdW-DF2": ["stays but may not fill its layer", "stays but may not fill its layer", "stays but may not fill its layer"], "optB88-vdW": ["stays but may not fill its layer", "stays but may not fill its layer", "stays but may not fill its layer"], "ωB97M-V": ["stays but may not fill its layer", "stays but may not fill its layer", "stays but may not fill its layer"]}}, "at_250_C": {"the inhibitor": "By r²SCAN+rVV10, on W(110) the inhibitor stays, and on Al₂O₃ it stays but may not fill its layer. On W(110) the layer may decompose far sooner than calculated, by a scission that wasn't searched. On Al₂O₃ H₂O removes a better-held molecule of the layer in very roughly 10^2 s (C₂H₃O₂* + H₂O → AcOH + OH*, +0.4 eV), which may only thin it, as it's crowded. What that leaves can differ from the calculated gap. On Al₂O₃ the full layer's free energy is up to 0.4 eV a cell above that of 4 of its 6 molecules, with its by-product at 0.1 Pa, so it may not fill."}}, "run_times": {"about": "Measured hours of all the calculations that this pair draws on, most of which other records share. A card is a GPU.", "programs": ["dft", "dft", "PET-MAD-S 1.6.0", "simple-dftd3 1.7"], "r²SCAN+rVV10": {"core_hours": 1197.59, "card_hours": 0.02}, "rev-vdW-DF2": {"core_hours": 169.56}, "optB88-vdW": {"core_hours": 155.47}, "HSE06-D3(BJ)": {"core_hours": 12.39, "card_hours": 0.16}, "ωB97M-V": {"core_hours": 39.37, "card_hours": 0.29}, "searches, and other runs": {"core_hours": 789.65, "card_hours": 0.26}}}